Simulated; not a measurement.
{"series": "CN* → C* + N* on Ir(211)", "what_changes": "the layer that covers the face", "about": "These values are gathered from the members' own records, and the series may have further members that aren't given here. A pair of members is compared in the methods that have both. The methods disagree on it if two put it in opposite orders, each by more than any stated margin, and it's otherwise too close to tell if one is within that margin. Signs are counted likewise. A percentage is null where the mean size is within the margin. Agreement between methods doesn't show that they're right.", "quantities": [{"quantity": "the top above the reactants, in eV", "methods_and_checks": ["Plane-wave PAW DFT. rev-vdW-DF2 made the structures and vibrations, from starts that learned potentials proposed, and r²SCAN+rVV10, optB88-vdW and RPBE are single points on those structures. optB88-vdW is close kin to rev-vdW-DF2, so their agreement shows little. RPBE has no dispersion, so it binds large fragments too weakly, to the slab and to each other. A star marks what is adsorbed. Energies are electronic, with no zero-point energy unless they say so. PET-MAD ran with D3 dispersion. A covered cell keeps its whole layer, and no barrier to getting through that is counted. Against 15 barriers of small molecules on Ru, Rh, Ir and NiAl, derived from measurements (three are those of functionals that match molecular beams, one of them RPBE), the mean absolute error was 0.41 eV (46% of the mean size) in rev-vdW-DF2, 0.50 (55%) in r²SCAN+rVV10, 0.35 (39%) in optB88-vdW and 0.16 (18%) in RPBE. On average rev-vdW-DF2 put the 7 from the gas 0.56 eV (77%) too low, the 5 splittings on the surface 0.29 eV (31%) too low and the 3 recombinations 0.28 eV (22%) too high. In rev-vdW-DF2, 29 differences between them of over 0.2 eV (0.87 on average) were 58% off, and 86% had the right sign. So rev-vdW-DF2 missed our pass mark (0.2 eV and 25%, with differences under 50% off and 85% right in sign). RPBE met it. Trends between faces are barely tested. No measured case had a halogen, a precursor or a large ligand, or was on Mo or a silicide. That check is of clean faces. Among spectators only two values were checked, water's binding among O on Ru and CO's barrier to burning among O on Rh (with 0.44 of a layer, against the measured 0.5), and the mean absolute error was 0.18 eV (20% of the mean size) in rev-vdW-DF2, 0.33 (37%) in r²SCAN+rVV10, 0.18 (21%) in optB88-vdW and 0.27 (30%) in RPBE. These are too few for a pass."], "members": [{"member": "none", "rev-vdW-DF2": 1.18, "r²SCAN+rVV10": 1.2, "optB88-vdW": 1.16, "RPBE": 1.14}, {"member": "CHC*, 4 in the cell, or 3.7 a nm²", "note": "Its own record lists doubts. ", "rev-vdW-DF2": 2.06, "r²SCAN+rVV10": 2.16, "optB88-vdW": 2.13, "RPBE": 2.17}], "agreement": {"margin": 0.05, "all methods but RPBE": {"on_each_member's_sign": {"agree": 2, "disagree": 0}, "on_each_pair's_order": {"agree": 1, "disagree": 0}}, "all methods": {"on_each_member's_sign": {"agree": 2, "disagree": 0}, "on_each_pair's_order": {"agree": 1, "disagree": 0}}, "r²SCAN+rVV10 against rev-vdW-DF2": {"on_each_member's_sign": {"agree": 2, "disagree": 0}, "on_each_pair's_order": {"agree": 1, "disagree": 0}, "mean_difference": 0.06, "mean_absolute_difference_as_percent_of_the_mean_size": 3.7, "mean_absolute_difference_in_changes_between_members_as_percent_of_their_mean_size": 9.1}, "optB88-vdW against rev-vdW-DF2": {"on_each_member's_sign": {"agree": 2, "disagree": 0}, "on_each_pair's_order": {"agree": 1, "disagree": 0}, "mean_difference": 0.025, "mean_absolute_difference_as_percent_of_the_mean_size": 2.8, "mean_absolute_difference_in_changes_between_members_as_percent_of_their_mean_size": 10.2}, "RPBE against rev-vdW-DF2": {"on_each_member's_sign": {"agree": 2, "disagree": 0}, "on_each_pair's_order": {"agree": 1, "disagree": 0}, "mean_difference": 0.035, "mean_absolute_difference_as_percent_of_the_mean_size": 4.6, "mean_absolute_difference_in_changes_between_members_as_percent_of_their_mean_size": 17.0}}}]}